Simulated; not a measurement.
{"subject": "A step of wet etching: the Hf–O bond of Hf(OH)₃–OHf(OH)₃, attacked in water by H₃PO₄, with no further water molecules", "context": "The cluster is a free molecule that stands for one site of HfO₂, with no lattice to hold it. A metal starts with at most four neighbours here, fewer than it has in many solids, and so may react far more easily than its film. Its levels include its uptake of water, which is taken to be fast, so they aren't like for like with a nonmetal's. It can take up only the case's own few waters, which it shares with any second metal, so it may still have too few. The etchant is met in hot phosphoric acid. Clusters and etchants are crossed systematically, so this needn't be a workable etch, and one step's rate isn't a film's etch rate.", "cluster_smiles": "[OH][Hf]([OH])([OH])[O:2][Hf:1]([OH])([OH])[OH]", "etchant_smiles": "[OH:3]P(O)(O)=O", "numbered_atoms": "1 is the centre, 2 leaves it, and 3 or an atom like it attacks. Protons on N, O, S and halogens are free to move, so the names are of the starting forms.", "total_charge": 0, "method": {"search": "A learned potential (OrbMol-v2), with a correction for the solvent that we fitted to DFT, searched at random for the complexes, intermediates and saddles, with protons passing directly or by way of the other molecules. It kept only paths on which the named etchant breaks the named bond, though a water may bind the centre too, and which leave the cluster's other bonds whole. So an attack by another of the molecules, on another bond or on a capping group may be faster. It also left out structures with a further bridge to a metal, which can be much lower. Most of that search ran on a quicker network that we taught to copy the potential, which then refined the lowest. A second search tried more of the waters on each metal, and other ways of sharing them and their protons, at the minima and saddles of the likelier paths, and a third did so again at those that then seemed to decide the barrier. DFT converged those that seemed clearly lower, and ωB97M-V chose among them. B3LYP-D4 binds each of a metal's ligands about 10 kJ/mol more weakly than ωB97M-V. That, and its liking for H₃O⁺, were then allowed for in choosing those forms, the paths and the side wells. All structures are closed shells, so no path by way of radicals, or of the solid's own electrons and holes, was searched.", "structures_and_vibrations": "B3LYP-D4 in PySCF, in a C-PCM continuum of water with SMD's radii (but at least 2 Å for metals), then converged the lowest candidates, followed each saddle downhill to both its ends by relaxations in short steps, and gave the vibrations, by differences of its forces. Its basis is def2-SVP on H to F, and def2-TZVP on heavier atoms without the main groups' f functions, with diffuse functions on N, chalcogens and halogens. Every structure, vibration and energy here is from DFT or beyond. ", "energies": "Final energies are single points by PySCF, in the def2-TZVPD basis with density fitting, in SMD's continuum of water at 25 °C, with SMD18's radii for Br and I and at least 2 Å for each metal. Elements past Kr have def2's scalar-relativistic core potentials, and there is no other relativity, no spin–orbit coupling and no counterpoise correction. The second continuum is C-PCM, with 1.2 times the van der Waals radii (1.32 Å for H, and at least 2.4 Å for metals) and no surface tensions. The values in a vacuum are on the same structures. There most ions with two or more negative charges don't bind their last electrons, which only the basis holds in. CCSD(T) is a composite estimate of its basis limit in a vacuum, with ωB97M-V's solvation energy added: Hartree–Fock in quadruple zeta, MP2's correlation extrapolated from triple and quadruple zeta (both by PySCF), and Psi4's DLPNO-CCSD(T) less its local MP2 in triple zeta, with its normal cut-offs, but for a tight one on pairs and looser ones on triples. The bases are jun-cc-pV(n+d)Z for H, B to F and Al to Cl, cc-pwCVnZ for the d block, and aug-cc-pwCVnZ less its highest diffuse shell for the heavier p block, with core potentials from Cu on. The d block's outer cores and the heavier p block's d shells are correlated, and other cores are frozen. On 14 small reactions of ours, the local approximation was 0.014 eV (0.6% of their mean size) from canonical CCSD(T) on average, and at most 0.04 eV (3%), and bound every complex a little too weakly.", "charges_and_bond_orders": "Charges, Wiberg's bond orders (both in intrinsic atomic orbitals) and frontier levels are ωB97M-V's in SMD. Atoms are numbered by their lines in that point's own structure, and angles are in degrees.", "free_energies": "A free energy adds to each method's energy the zero-point and thermal terms of a rigid rotor and harmonic oscillator, with Grimme's free-rotor entropy for soft modes, at 1 mol/L. Each state is the lowest arrangement that was found for it, with no symmetry number or entropy of conformers, so values are for one bond. Changes of conformer and of hydrogen bonds, the moves of protons away from an intermediate's centre or within the reactants' and products' complexes, and a metal's uptake of water are all taken to be fast.", "barriers_and_rates": "The barrier is the largest rise in free energy along the path, from the separate reactants, their complex, or any intermediate that is reached before that rise's top. B3LYP-D4, with estimated thermal terms, judges which minima off the path are so reached. But where such a minimum seemed deep enough to raise the barrier, and its way in lay within about 30 kJ/mol of that top, ωB97M-V at 25 °C settles it for all methods. Every method's barrier is along the path that is lowest by ωB97M-V, which needn't be its own lowest. Rates are Eyring's, with no tunnelling or recrossing. The continuum is that of pure water at 25 °C at every temperature, which is a rough stand-in for a hot or concentrated bath, and its own entropy is counted in the energy. Bringing molecules together costs a gas's entropy here, so a barrier from the separate reactants probably grows too fast with temperature, by roughly 15 kJ/mol in 100 K, and these rates give no reliable activation energy."}, "known_errors": "These calculations missed their check against measurements, in every method. On 31 measured rates of molecules in water, ωB97M-V's barriers are 13 kJ/mol (17%) off on average, which is over a hundredfold in rate. It orders 49 of 53 clearly different pairs of molecules' rates rightly, but its differences are about as far off as the measured ones are large. Against 19 etch rates of Si, Ge and their compounds, each taken as one site's barrier, it's 27 kJ/mol (30%) off, and orders only 16 of 21 clear pairs rightly, so it doesn't predict selectivities. Its 22 activation energies are 30 kJ/mol (51%) too low on average. No molecule tested an oxidation, fluoride's attack on Si, or any bond of Si or Ge but Si–O, and nothing tested HfO₂, ZrO₂, a low-k film or any III–V compound but AlN. For metals, ωB97M-V's barriers are 15 kJ/mol (29%) too low on average for eight exchanges on dissolved Al and Ga. Against nine etch rates of metals' oxides they are 44 (54%) too low, and order only 8 of 14 clear pairs rightly. In our own tests, three new searches in place of the one, with an earlier and less thorough way of following them up, moved 102 barriers by 4 kJ/mol (6%) on average, 13 of them by over 10, and by at most 26. Converging and vibrating the structures again in a triple-zeta basis on every atom moved 21 smaller cases' barriers by 1.2 kJ/mol (1.4%) on average, and by at most 4. The forces leave out the grid's response. Adding it, on a finer grid, moved 34 structures' free energies by 0.3 kJ/mol on average (0.4% of a typical barrier), and by at most 3.", "separate_reactants": {"about": "The zero of every level is the cluster alone at 1 mol/L, and the etchant together with its waters at 1 mol/L, each in the continuum. Its metal has taken up no more water there, so the other levels include any that it then binds.", "cluster": {"centre": "Hf6", "centre's_charge": 1.86, "centre's_neighbours": [{"atoms": "Hf6–O5", "group": "O(Hf), which leaves", "length_ang": 1.968, "bond_order": 0.92, "charge": -0.86, "hydrogen_bonds_accepted": 0}, {"atoms": "Hf6–O7", "group": "OH", "length_ang": 1.984, "bond_order": 0.88, "charge": -0.87, "hydrogen_bonds_accepted": 0, "angle_from_the_leaving_atom": 113}, {"atoms": "Hf6–O8", "group": "OH", "length_ang": 2.009, "bond_order": 0.8, "charge": -0.87, "hydrogen_bonds_accepted": 1, "angle_from_the_leaving_atom": 103}, {"atoms": "Hf6–O9", "group": "OH", "length_ang": 1.998, "bond_order": 0.85, "charge": -0.88, "hydrogen_bonds_accepted": 0, "angle_from_the_leaving_atom": 109}], "highest_filled_eV": -10.87, "lowest_empty_eV": 0.514}, "etchant_with_its_waters": {"molecules": "H₃PO₄", "highest_filled_eV": -11.412}}, "mechanism": "binding first: the metal takes a new group, beside its waters or in place of one, and the bond breaks afterwards", "lowest_path_found": [{"point": "the reactants' complex", "molecules": "Hf₂H₆O₇ + H₃PO₄", "free_energy_at_25_C_kJ_per_mol": {"ωB97M-V": -19.4, "PBE0-D3(BJ)": -31.9, "r²SCAN-D4": -29.2, "LC-ωPBE-D3(BJ)": -25.9, "ωB97M-V in C-PCM": -0.7}, "energy_without_thermal_terms_by_ωB97M-V_kJ_per_mol": -83.9, "centre": "Hf6", "centre's_charge": 1.88, "centre's_neighbours": [{"atoms": "Hf6–O5", "group": "O(Hf), which leaves", "length_ang": 1.976, "bond_order": 0.87, "charge": -0.85, "hydrogen_bonds_accepted": 0}, {"atoms": "Hf6–O7", "group": "OH", "length_ang": 1.988, "bond_order": 0.87, "charge": -0.88, "hydrogen_bonds_accepted": 0, "angle_from_the_leaving_atom": 109}, {"atoms": "Hf6–O8", "group": "OH", "length_ang": 1.984, "bond_order": 0.92, "charge": -0.85, "hydrogen_bonds_accepted": 0, "angle_from_the_leaving_atom": 114}, {"atoms": "Hf6–O9", "group": "OH", "length_ang": 2.02, "bond_order": 0.75, "charge": -0.83, "hydrogen_bonds_accepted": 1, "angle_from_the_leaving_atom": 106}]}, {"point": "saddle 1", "what": "Between the two ends of its descents, Hf6–O14 forms.", "unstable_mode_per_cm": "58i", "that_mode_mostly_changes": ["Hf6–O14"], "free_energy_at_25_C_kJ_per_mol": {"ωB97M-V": -21.5, "PBE0-D3(BJ)": -30.8, "r²SCAN-D4": -30.7, "LC-ωPBE-D3(BJ)": -26.9, "ωB97M-V in C-PCM": -12.2}, "energy_without_thermal_terms_by_ωB97M-V_kJ_per_mol": -85.0, "note": "By ωB97M-V, with the thermal terms, it lies under a neighbouring minimum, and so is no barrier from that side.", "centre": "Hf6", "centre's_charge": 1.86, "centre's_neighbours": [{"atoms": "Hf6–O5", "group": "O(Hf), which leaves", "length_ang": 1.98, "bond_order": 0.86, "charge": -0.84, "hydrogen_bonds_accepted": 0}, {"atoms": "Hf6–O7", "group": "OH", "length_ang": 2.031, "bond_order": 0.72, "charge": -0.83, "hydrogen_bonds_accepted": 1, "angle_from_the_leaving_atom": 110}, {"atoms": "Hf6–O8", "group": "OH", "length_ang": 1.979, "bond_order": 0.93, "charge": -0.84, "hydrogen_bonds_accepted": 0, "angle_from_the_leaving_atom": 105}, {"atoms": "Hf6–O9", "group": "OH", "length_ang": 1.989, "bond_order": 0.86, "charge": -0.88, "hydrogen_bonds_accepted": 0, "angle_from_the_leaving_atom": 113}, {"atoms": "Hf6–O14", "group": "OH(P)", "length_ang": 3.114, "bond_order": 0.07, "charge": -0.86, "hydrogen_bonds_accepted": 0, "angle_from_the_leaving_atom": 80}]}, {"point": "intermediate 1", "what": "an intermediate with the bond whole, and a new group other than water on the metal", "molecules": "Hf₂H₉PO₁₁", "free_energy_at_25_C_kJ_per_mol": {"ωB97M-V": -29.4, "PBE0-D3(BJ)": -30.6, "r²SCAN-D4": -35.2, "LC-ωPBE-D3(BJ)": -32.5, "ωB97M-V in C-PCM": -13.8}, "energy_without_thermal_terms_by_ωB97M-V_kJ_per_mol": -95.1, "centre": "Hf6", "centre's_charge": 1.84, "centre's_neighbours": [{"atoms": "Hf6–O5", "group": "O(Hf), which leaves", "length_ang": 1.992, "bond_order": 0.87, "charge": -0.84, "hydrogen_bonds_accepted": 0}, {"atoms": "Hf6–O7", "group": "OH", "length_ang": 1.967, "bond_order": 0.95, "charge": -0.82, "hydrogen_bonds_accepted": 0, "angle_from_the_leaving_atom": 99}, {"atoms": "Hf6–O8", "group": "OH₂", "length_ang": 2.198, "bond_order": 0.43, "charge": -0.71, "hydrogen_bonds_accepted": 0, "angle_from_the_leaving_atom": 133}, {"atoms": "Hf6–O9", "group": "OH", "length_ang": 1.97, "bond_order": 0.92, "charge": -0.85, "hydrogen_bonds_accepted": 0, "angle_from_the_leaving_atom": 108}, {"atoms": "Hf6–O12", "group": "OH(P)", "length_ang": 2.389, "bond_order": 0.28, "charge": -0.83, "hydrogen_bonds_accepted": 0, "angle_from_the_leaving_atom": 84}]}, {"point": "saddle 2", "what": "Between the two ends of its descents, H22 moves from O12 to O1.", "unstable_mode_per_cm": "542i", "that_mode_mostly_changes": ["O1–H22", "O12–H22"], "free_energy_at_25_C_kJ_per_mol": {"ωB97M-V": -33.6, "PBE0-D3(BJ)": -37.3, "r²SCAN-D4": -42.4, "LC-ωPBE-D3(BJ)": -39.4, "ωB97M-V in C-PCM": -23.9}, "energy_without_thermal_terms_by_ωB97M-V_kJ_per_mol": -93.6, "note": "By ωB97M-V, with the thermal terms, it lies under a neighbouring minimum, and so is no barrier from that side.", "centre": "Hf6", "centre's_charge": 1.81, "centre's_neighbours": [{"atoms": "Hf6–O5", "group": "O(Hf), which leaves", "length_ang": 1.988, "bond_order": 0.86, "charge": -0.83, "hydrogen_bonds_accepted": 0}, {"atoms": "Hf6–O7", "group": "OH", "length_ang": 1.944, "bond_order": 1.02, "charge": -0.79, "hydrogen_bonds_accepted": 0, "angle_from_the_leaving_atom": 102}, {"atoms": "Hf6–O8", "group": "OH", "length_ang": 2.005, "bond_order": 0.82, "charge": -0.84, "hydrogen_bonds_accepted": 1, "angle_from_the_leaving_atom": 113}, {"atoms": "Hf6–O9", "group": "OH₂", "length_ang": 2.199, "bond_order": 0.43, "charge": -0.71, "hydrogen_bonds_accepted": 0, "angle_from_the_leaving_atom": 130}, {"atoms": "Hf6–O12", "group": "OH(P)", "length_ang": 2.262, "bond_order": 0.36, "charge": -0.88, "hydrogen_bonds_accepted": 0, "angle_from_the_leaving_atom": 88}], "other_changing_bonds": [{"atoms": "O1–H22", "length_ang": 1.268, "bond_order": 0.35}, {"atoms": "O12–H22", "length_ang": 1.155, "bond_order": 0.46}]}, {"point": "intermediate 2", "what": "an intermediate with the bond whole, and a new group other than water on the metal", "molecules": "Hf₂H₉PO₁₁", "free_energy_at_25_C_kJ_per_mol": {"ωB97M-V": -79.9, "PBE0-D3(BJ)": -81.7, "r²SCAN-D4": -83.4, "LC-ωPBE-D3(BJ)": -84.7, "ωB97M-V in C-PCM": -77.4}, "energy_without_thermal_terms_by_ωB97M-V_kJ_per_mol": -144.5, "centre": "Hf6", "centre's_charge": 1.88, "centre's_neighbours": [{"atoms": "Hf6–O5", "group": "O(Hf), which leaves", "length_ang": 1.956, "bond_order": 0.94, "charge": -0.85, "hydrogen_bonds_accepted": 0}, {"atoms": "Hf6–O7", "group": "OH", "length_ang": 1.978, "bond_order": 0.9, "charge": -0.86, "hydrogen_bonds_accepted": 0, "angle_from_the_leaving_atom": 112}, {"atoms": "Hf6–O8", "group": "OH", "length_ang": 1.988, "bond_order": 0.89, "charge": -0.86, "hydrogen_bonds_accepted": 0, "angle_from_the_leaving_atom": 108}, {"atoms": "Hf6–O12", "group": "O(P)", "length_ang": 2.033, "bond_order": 0.68, "charge": -0.94, "hydrogen_bonds_accepted": 0, "angle_from_the_leaving_atom": 104}]}, {"point": "saddle 3", "what": "Between the two ends of its descents, H22 moves from O12 to O5.", "unstable_mode_per_cm": "630i", "that_mode_mostly_changes": ["O12–H22", "O5–H22"], "free_energy_at_25_C_kJ_per_mol": {"ωB97M-V": -58.5, "PBE0-D3(BJ)": -62.0, "r²SCAN-D4": -64.7, "LC-ωPBE-D3(BJ)": -65.9, "ωB97M-V in C-PCM": -44.8}, "energy_without_thermal_terms_by_ωB97M-V_kJ_per_mol": -109.8, "note": "By ωB97M-V, with the thermal terms, it lies under a neighbouring minimum, and so is no barrier from that side.", "centre": "Hf6", "centre's_charge": 1.84, "centre's_neighbours": [{"atoms": "Hf6–O5", "group": "OH(Hf), which leaves", "length_ang": 2.124, "bond_order": 0.56, "charge": -0.83, "hydrogen_bonds_accepted": 0}, {"atoms": "Hf6–O7", "group": "OH₂", "length_ang": 2.233, "bond_order": 0.39, "charge": -0.7, "hydrogen_bonds_accepted": 0, "angle_from_the_leaving_atom": 84}, {"atoms": "Hf6–O8", "group": "OH", "length_ang": 1.973, "bond_order": 0.93, "charge": -0.84, "hydrogen_bonds_accepted": 0, "angle_from_the_leaving_atom": 138}, {"atoms": "Hf6–O9", "group": "OH", "length_ang": 1.971, "bond_order": 0.93, "charge": -0.85, "hydrogen_bonds_accepted": 0, "angle_from_the_leaving_atom": 110}, {"atoms": "Hf6–O10", "group": "O(P)", "length_ang": 2.074, "bond_order": 0.65, "charge": -0.95, "hydrogen_bonds_accepted": 0, "angle_from_the_leaving_atom": 83}], "other_changing_bonds": [{"atoms": "O5–H22", "length_ang": 1.162, "bond_order": 0.45}, {"atoms": "O12–H22", "length_ang": 1.272, "bond_order": 0.36}], "other_imaginary_modes_counted_as_real_per_cm": ["18i"]}, {"point": "intermediate 3", "what": "an intermediate with the bond whole, and a new group other than water on the metal", "molecules": "Hf₂H₉PO₁₁", "free_energy_at_25_C_kJ_per_mol": {"ωB97M-V": -58.1, "PBE0-D3(BJ)": -54.6, "r²SCAN-D4": -56.8, "LC-ωPBE-D3(BJ)": -61.1, "ωB97M-V in C-PCM": -37.5}, "energy_without_thermal_terms_by_ωB97M-V_kJ_per_mol": -127.0, "centre": "Hf6", "centre's_charge": 1.81, "centre's_neighbours": [{"atoms": "Hf6–O5", "group": "OH(Hf), which leaves", "length_ang": 2.318, "bond_order": 0.33, "charge": -0.8, "hydrogen_bonds_accepted": 0}, {"atoms": "Hf6–O7", "group": "OH", "length_ang": 2.014, "bond_order": 0.79, "charge": -0.86, "hydrogen_bonds_accepted": 1, "angle_from_the_leaving_atom": 85}, {"atoms": "Hf6–O8", "group": "OH", "length_ang": 1.979, "bond_order": 0.92, "charge": -0.83, "hydrogen_bonds_accepted": 0, "angle_from_the_leaving_atom": 175}, {"atoms": "Hf6–O9", "group": "OH", "length_ang": 2.005, "bond_order": 0.85, "charge": -0.87, "hydrogen_bonds_accepted": 0, "angle_from_the_leaving_atom": 84}, {"atoms": "Hf6–O10", "group": "O(P)", "length_ang": 2.078, "bond_order": 0.6, "charge": -0.95, "hydrogen_bonds_accepted": 0, "angle_from_the_leaving_atom": 82}]}, {"point": "saddle 4", "what": "Between the two ends of its descents, Hf6–O12 forms.", "unstable_mode_per_cm": "75i", "that_mode_mostly_changes": ["Hf6–O12"], "free_energy_at_25_C_kJ_per_mol": {"ωB97M-V": -44.4, "PBE0-D3(BJ)": -42.8, "r²SCAN-D4": -45.6, "LC-ωPBE-D3(BJ)": -49.6, "ωB97M-V in C-PCM": -19.3}, "energy_without_thermal_terms_by_ωB97M-V_kJ_per_mol": -116.0, "centre": "Hf6", "centre's_charge": 1.92, "centre's_neighbours": [{"atoms": "Hf6–O5", "group": "OH(Hf), which leaves", "length_ang": 2.092, "bond_order": 0.58, "charge": -0.79, "hydrogen_bonds_accepted": 0}, {"atoms": "Hf6–O7", "group": "OH", "length_ang": 1.946, "bond_order": 1.01, "charge": -0.8, "hydrogen_bonds_accepted": 0, "angle_from_the_leaving_atom": 105}, {"atoms": "Hf6–O8", "group": "OH", "length_ang": 1.966, "bond_order": 0.93, "charge": -0.84, "hydrogen_bonds_accepted": 0, "angle_from_the_leaving_atom": 112}, {"atoms": "Hf6–O12", "group": "O(P)", "length_ang": 3.03, "bond_order": 0.08, "charge": -1.05, "hydrogen_bonds_accepted": 1, "angle_from_the_leaving_atom": 94}, {"atoms": "Hf6–O14", "group": "O(P)", "length_ang": 2.021, "bond_order": 0.75, "charge": -0.94, "hydrogen_bonds_accepted": 0, "angle_from_the_leaving_atom": 110}]}, {"point": "intermediate 4", "what": "an intermediate with the bond whole, and a new group other than water on the metal", "molecules": "Hf₂H₉PO₁₁", "free_energy_at_25_C_kJ_per_mol": {"ωB97M-V": -86.9, "PBE0-D3(BJ)": -80.8, "r²SCAN-D4": -85.0, "LC-ωPBE-D3(BJ)": -91.6, "ωB97M-V in C-PCM": -78.3}, "energy_without_thermal_terms_by_ωB97M-V_kJ_per_mol": -160.2, "centre": "Hf6", "centre's_charge": 1.83, "centre's_neighbours": [{"atoms": "Hf6–O5", "group": "OH(Hf), which leaves", "length_ang": 2.122, "bond_order": 0.54, "charge": -0.79, "hydrogen_bonds_accepted": 0}, {"atoms": "Hf6–O7", "group": "OH", "length_ang": 1.972, "bond_order": 0.93, "charge": -0.84, "hydrogen_bonds_accepted": 0, "angle_from_the_leaving_atom": 115}, {"atoms": "Hf6–O8", "group": "OH", "length_ang": 1.963, "bond_order": 0.96, "charge": -0.82, "hydrogen_bonds_accepted": 0, "angle_from_the_leaving_atom": 98}, {"atoms": "Hf6–O12", "group": "O(P)", "length_ang": 2.202, "bond_order": 0.44, "charge": -0.97, "hydrogen_bonds_accepted": 1, "angle_from_the_leaving_atom": 86}, {"atoms": "Hf6–O14", "group": "O(P)", "length_ang": 2.129, "bond_order": 0.57, "charge": -0.99, "hydrogen_bonds_accepted": 0, "angle_from_the_leaving_atom": 124}]}, {"point": "saddle 5", "what": "Between the two ends of its descents, Hf6–O5 breaks.", "unstable_mode_per_cm": "104i", "that_mode_mostly_changes": ["O5–Hf6"], "free_energy_at_25_C_kJ_per_mol": {"ωB97M-V": -38.6, "PBE0-D3(BJ)": -36.6, "r²SCAN-D4": -40.4, "LC-ωPBE-D3(BJ)": -41.3, "ωB97M-V in C-PCM": -23.9}, "energy_without_thermal_terms_by_ωB97M-V_kJ_per_mol": -112.2, "centre": "Hf6", "centre's_charge": 1.79, "centre's_neighbours": [{"atoms": "Hf6–O5", "group": "OH(Hf), which leaves", "length_ang": 3.108, "bond_order": 0.07, "charge": -0.81, "hydrogen_bonds_accepted": 1}, {"atoms": "Hf6–O7", "group": "OH", "length_ang": 1.967, "bond_order": 0.95, "charge": -0.82, "hydrogen_bonds_accepted": 0, "angle_from_the_leaving_atom": 171}, {"atoms": "Hf6–O8", "group": "OH", "length_ang": 1.955, "bond_order": 0.98, "charge": -0.82, "hydrogen_bonds_accepted": 0, "angle_from_the_leaving_atom": 82}, {"atoms": "Hf6–O9", "group": "OH₂", "length_ang": 2.19, "bond_order": 0.43, "charge": -0.7, "hydrogen_bonds_accepted": 0, "angle_from_the_leaving_atom": 74}, {"atoms": "Hf6–O10", "group": "O(P)", "length_ang": 2.133, "bond_order": 0.56, "charge": -0.99, "hydrogen_bonds_accepted": 0, "angle_from_the_leaving_atom": 78}, {"atoms": "Hf6–O12", "group": "O(P)", "length_ang": 2.168, "bond_order": 0.5, "charge": -1.01, "hydrogen_bonds_accepted": 0, "angle_from_the_leaving_atom": 67}]}, {"point": "the products' complex", "molecules": "HfH₅PO₇ + HfH₄O₄", "free_energy_at_25_C_kJ_per_mol": {"ωB97M-V": -43.1, "PBE0-D3(BJ)": -50.0, "r²SCAN-D4": -48.0, "LC-ωPBE-D3(BJ)": -50.2, "ωB97M-V in C-PCM": -21.2}, "energy_without_thermal_terms_by_ωB97M-V_kJ_per_mol": -110.9, "centre": "Hf6", "centre's_charge": 1.84, "centre's_neighbours": [{"atoms": "Hf6–O5", "group": "OH(Hf), which leaves", "length_ang": 4.353, "bond_order": 0, "charge": -0.82, "hydrogen_bonds_accepted": 1}, {"atoms": "Hf6–O7", "group": "OH", "length_ang": 1.972, "bond_order": 0.94, "charge": -0.83, "hydrogen_bonds_accepted": 0}, {"atoms": "Hf6–O8", "group": "OH", "length_ang": 1.956, "bond_order": 0.97, "charge": -0.84, "hydrogen_bonds_accepted": 0}, {"atoms": "Hf6–O9", "group": "OH₂", "length_ang": 2.184, "bond_order": 0.44, "charge": -0.71, "hydrogen_bonds_accepted": 0}, {"atoms": "Hf6–O10", "group": "O(P)", "length_ang": 2.128, "bond_order": 0.56, "charge": -0.99, "hydrogen_bonds_accepted": 0}, {"atoms": "Hf6–O12", "group": "O(P)", "length_ang": 2.162, "bond_order": 0.51, "charge": -1.01, "hydrogen_bonds_accepted": 0}]}], "barrier": {"at_25_C_kJ_per_mol": {"ωB97M-V": 64.8, "PBE0-D3(BJ)": 60.2, "r²SCAN-D4": 62.8, "LC-ωPBE-D3(BJ)": 63.4, "ωB97M-V in C-PCM": 82.9}, "range_over_the_methods_kJ_per_mol": 22.7, "that_range_as_percent_of_ωB97M-V's_barrier": 35, "by_ωB97M-V_it_runs": "from intermediate 5, a side well that is reached more easily than that top, to saddle 5", "its_parts_by_ωB97M-V_kJ_per_mol": {"energy_in_a_vacuum": 95.1, "the_continuum": -28.8, "zero_point_energy": -3.1, "thermal_enthalpy": -2.5, "minus_T_times_entropy": 4.1}, "the_same_rise_by_the_structures'_B3LYP-D4_kJ_per_mol": 62.1}, "rates": [{"celsius": 25, "barrier_by_ωB97M-V_kJ_per_mol": 64.8, "log10_of_the_rate_per_second_with_1_mol_per_L_of_etchant": {"ωB97M-V": 1.4, "PBE0-D3(BJ)": 2.3, "r²SCAN-D4": 1.8, "LC-ωPBE-D3(BJ)": 1.7, "ωB97M-V in C-PCM": -1.7}}, {"celsius": 80, "barrier_by_ωB97M-V_kJ_per_mol": 65.6, "log10_of_the_rate_per_second_with_1_mol_per_L_of_etchant": {"ωB97M-V": 3.2, "PBE0-D3(BJ)": 3.8, "r²SCAN-D4": 3.5, "LC-ωPBE-D3(BJ)": 3.4, "ωB97M-V in C-PCM": 0.5}}, {"celsius": 160, "barrier_by_ωB97M-V_kJ_per_mol": 67.1, "log10_of_the_rate_per_second_with_1_mol_per_L_of_etchant": {"ωB97M-V": 4.9, "PBE0-D3(BJ)": 5.4, "r²SCAN-D4": 5.1, "LC-ωPBE-D3(BJ)": 5.0, "ωB97M-V in C-PCM": 2.8}}], "other_minima": [{"point": "intermediate 5", "what": "an intermediate with the bond whole, and a new group other than water on the metal", "molecules": "Hf₂H₉PO₁₁", "free_energy_at_25_C_kJ_per_mol": {"ωB97M-V": -103.4, "PBE0-D3(BJ)": -96.7, "r²SCAN-D4": -103.2, "LC-ωPBE-D3(BJ)": -104.7, "ωB97M-V in C-PCM": -102.2}, "energy_without_thermal_terms_by_ωB97M-V_kJ_per_mol": -178.5, "centre": "Hf6", "centre's_charge": 1.73, "centre's_neighbours": [{"atoms": "Hf6–O5", "group": "O(Hf), which leaves", "length_ang": 1.986, "bond_order": 0.87, "charge": -0.82, "hydrogen_bonds_accepted": 0}, {"atoms": "Hf6–O1", "group": "OH₂", "length_ang": 2.302, "bond_order": 0.32, "charge": -0.69, "hydrogen_bonds_accepted": 0, "angle_from_the_leaving_atom": 164}, {"atoms": "Hf6–O7", "group": "OH₂", "length_ang": 2.236, "bond_order": 0.39, "charge": -0.7, "hydrogen_bonds_accepted": 0, "angle_from_the_leaving_atom": 85}, {"atoms": "Hf6–O8", "group": "OH", "length_ang": 1.989, "bond_order": 0.91, "charge": -0.83, "hydrogen_bonds_accepted": 0, "angle_from_the_leaving_atom": 100}, {"atoms": "Hf6–O12", "group": "O(P)", "length_ang": 2.206, "bond_order": 0.44, "charge": -1.02, "hydrogen_bonds_accepted": 0, "angle_from_the_leaving_atom": 100}, {"atoms": "Hf6–O14", "group": "O(P)", "length_ang": 2.117, "bond_order": 0.59, "charge": -0.98, "hydrogen_bonds_accepted": 0, "angle_from_the_leaving_atom": 97}]}], "net_reaction": {"about": "That bond's reaction with the neutral reagent, between separate molecules in the continuum with no explicit water, each at 1 mol/L but for water, which is pure. Against eight measured equilibria, ωB97M-V's net reactions are 28 kJ/mol (109%) too favourable for the four in which HF replaces a borate's OH, and 6 (47%) off on average for the rest.", "smiles": "O=P(O)(O)O + [OH][Hf]([OH])([OH])[O][Hf]([OH])([OH])[OH] >> O=P(O)(O)[O][Hf]([OH])([OH])[OH] + [OH][Hf]([OH])([OH])[OH]", "free_energy_at_25_C_kJ_per_mol": {"ωB97M-V": -20.6, "PBE0-D3(BJ)": -20.7, "r²SCAN-D4": -17.9, "LC-ωPBE-D3(BJ)": -24.4, "CCSD(T)": -14.8, "ωB97M-V in C-PCM": -9.7}, "energy_without_thermal_terms_by_ωB97M-V_kJ_per_mol": -15.7}, "other_saddles_or_held_points": {"about": "These are the structures' own B3LYP-D4 energies, with no thermal terms, above the reactants' complex. None is on the paths above.", "list": [{"between": ["intermediate 5", "an intermediate with the bond whole, and a new group other than water on the metal"], "is_a_saddle": true, "energy_kJ_per_mol": -35.6, "changing_bonds_ang": ["O–H 1.37", "O–H 1.09"]}, {"between": ["intermediate 5", "intermediate 2"], "is_a_saddle": true, "energy_kJ_per_mol": -35.4, "changing_bonds_ang": ["O–H 1.49", "Hf–O 2.73", "O–H 1.04"]}, {"between": ["intermediate 3", "an intermediate with the bond whole, and a new group other than water on the metal"], "is_a_saddle": true, "energy_kJ_per_mol": -1.2, "changing_bonds_ang": ["Hf–O 2.87"]}, {"between": ["the products' complex", "intermediate 3"], "is_a_saddle": true, "energy_kJ_per_mol": 4.2, "changing_bonds_ang": ["O–Hf 3.05"]}, {"between": ["intermediate 4", "an intermediate with the bond whole, and a new group other than water on the metal"], "is_a_saddle": true, "energy_kJ_per_mol": 5.8, "changing_bonds_ang": ["O–H 1.21", "O–H 1.21"]}, {"between": ["the reactants' complex", "intermediate 2"], "is_a_saddle": true, "energy_kJ_per_mol": 16.4, "changing_bonds_ang": ["Hf–O 3.23", "O–H 1.48", "O–H 1.04"]}]}, "starts_in_the_search": 9839, "series": ["M(OH)₃–OM(OH)₃, in which what changes is the element M", "Hf(OH)₃ bound to a metal through O, in which what changes is the group that leaves", "Hf(OH)₃–OHf(OH)₃ with each etchant"], "structures_ang": {"the separate cluster": ["O -1.800 1.002 2.934", "Hf -0.548 -0.175 1.911", "O -1.511 -1.560 0.855", "O 0.728 -0.978 3.224", "O 0.408 0.819 0.498", "Hf 0.603 0.547 -1.441", "O 2.437 0.015 -1.981", "O -0.698 -0.933 -1.832", "O 0.066 2.229 -2.377", "H -2.575 1.449 2.565", "H -1.360 -1.530 -0.115", "H 1.362 -1.684 3.034", "H 3.184 -0.222 -1.414", "H -0.691 -1.492 -2.621", "H 0.396 2.512 -3.241"], "the reactants' complex": ["O -2.142 -0.928 -0.673", "Hf -1.867 1.044 -0.324", "O -3.507 2.131 -0.489", "O -0.444 1.547 -1.663", "O -1.003 1.117 1.431", "Hf 0.628 0.350 2.240", "O 0.440 -1.629 2.285", "O 0.968 0.983 4.089", "O 2.114 0.711 0.920", "O 2.501 -1.093 -0.884", "P 1.282 -1.684 -1.681", "O 0.694 -0.574 -2.627", "O 0.185 -2.009 -0.594", "O 1.713 -2.860 -2.471", "H -2.793 -1.286 -1.294", "H -3.953 2.688 0.165", "H -0.544 2.240 -2.332", "H 0.365 -2.047 1.406", "H 0.607 1.767 4.525", "H 2.897 1.255 1.086", "H 2.324 -0.365 -0.190", "H 0.291 0.269 -2.221", "H -0.757 -1.626 -0.704"], "saddle 1": ["O -0.216 -1.210 2.156", "Hf 0.288 -2.189 0.461", "O 0.316 -4.161 0.632", "O 2.068 -1.389 -0.057", "O -0.995 -1.474 -0.822", "Hf -1.643 0.290 -1.445", "O -0.079 1.457 -2.007", "O -2.710 -0.112 -3.062", "O -2.872 1.160 -0.146", "O 1.422 2.902 2.272", "P 1.234 1.964 1.142", "O 1.212 2.720 -0.231", "O 2.392 0.897 1.137", "O -0.134 1.168 1.134", "H 0.142 -1.409 3.034", "H -0.206 -4.829 0.166", "H 2.895 -1.891 -0.109", "H 0.117 1.677 -2.930", "H -3.500 0.377 -3.337", "H -2.556 1.478 0.713", "H -0.168 0.315 1.683", "H 0.726 2.225 -0.994", "H 2.266 0.037 0.609"], "intermediate 1": ["O 0.529 -1.219 2.075", "Hf -1.228 -0.221 2.067", "O -2.419 -1.357 0.912", "O -1.942 0.180 3.874", "O -0.654 1.275 0.931", "Hf 0.728 1.615 -0.462", "O 0.229 3.449 -0.970", "O 0.887 1.070 -2.585", "O 2.480 1.782 0.424", "O 0.815 -1.473 -2.845", "P 0.364 -1.913 -1.476", "O 0.976 -0.761 -0.463", "O 0.753 -3.249 -0.952", "O -1.208 -1.668 -1.429", "H 0.655 -2.098 2.463", "H -1.658 -1.660 -0.531", "H -1.994 1.012 4.363", "H 0.519 4.068 -1.654", "H 0.403 1.581 -3.253", "H -3.052 -2.018 1.227", "H 0.865 0.078 -2.842", "H 0.950 -1.048 0.512", "H 3.002 2.575 0.613"], "saddle 2": ["O -0.986 -1.762 1.367", "Hf -2.137 -0.142 1.937", "O -4.041 -0.286 1.408", "O -2.069 0.163 3.900", "O -1.127 1.185 0.929", "Hf 0.358 1.334 -0.385", "O 0.587 3.260 -0.506", "O -0.208 0.847 -2.246", "O 2.523 1.058 -0.115", "O 0.803 -1.681 -2.568", "P 1.527 -1.868 -1.144", "O 0.647 -0.901 -0.192", "O 2.905 -1.241 -1.180", "O 1.404 -3.293 -0.731", "H -1.314 -2.659 1.207", "H -4.432 -0.009 0.567", "H -1.323 0.544 4.385", "H 0.882 4.172 -0.590", "H -0.282 1.494 -2.963", "H 3.117 1.770 -0.404", "H 0.437 -0.761 -2.668", "H -0.114 -1.398 0.522", "H 2.841 0.174 -0.530"], "intermediate 2": ["O -0.525 1.985 0.952", "Hf -0.277 1.337 -0.970", "O 1.740 1.116 -0.703", "O -1.369 2.728 -1.901", "O -1.216 -0.395 -0.738", "Hf -1.085 -1.999 0.375", "O -2.699 -2.242 1.491", "O -0.775 -3.554 -0.824", "O 0.341 0.813 -3.144", "O 2.499 -0.091 1.441", "P 1.389 -0.680 2.394", "O 0.543 -1.672 1.548", "O 2.011 -1.299 3.590", "O 0.441 0.508 2.821", "H 0.053 1.091 2.071", "H 2.380 1.022 -1.423", "H -1.143 3.291 -2.655", "H -3.409 -1.608 1.668", "H -1.112 -4.450 -0.683", "H 0.904 0.034 -3.292", "H -0.361 0.772 -3.815", "H 2.189 0.376 0.582", "H -0.520 2.917 1.215"], "saddle 3": ["O 2.701 -2.558 -0.874", "Hf 1.893 -0.801 -1.292", "O 3.064 0.727 -0.728", "O 1.515 -0.819 -3.230", "O 0.246 -0.466 -0.163", "Hf -0.635 1.126 0.933", "O 1.443 1.943 0.955", "O -0.753 1.720 2.811", "O -1.396 2.469 -0.293", "O -2.237 -0.185 1.072", "P -2.666 -1.609 0.592", "O -1.436 -2.218 -0.108", "O -3.806 -1.367 -0.527", "O -3.301 -2.440 1.652", "H 3.191 -2.793 -0.073", "H 3.573 1.295 -1.325", "H 0.851 -0.291 -3.696", "H 1.852 2.173 1.804", "H -0.473 1.383 3.671", "H -1.767 3.334 -0.068", "H 2.155 1.572 0.350", "H -0.512 -1.346 -0.173", "H -3.500 -0.848 -1.290"], "intermediate 3": ["O -2.257 -1.565 1.077", "Hf -2.054 -0.360 -0.502", "O -0.611 -1.173 -1.612", "O -3.735 0.036 -1.435", "O -1.018 1.317 0.063", "Hf 1.293 1.493 0.016", "O 1.115 1.039 -1.939", "O 3.261 1.658 0.139", "O 0.934 3.405 0.498", "O 1.156 -0.214 1.193", "P 1.278 -1.739 1.410", "O 1.142 -2.424 -0.017", "O 0.016 -2.185 2.259", "O 2.515 -2.203 2.083", "H -3.076 -1.934 1.439", "H 0.021 -0.503 -1.967", "H -3.984 -0.018 -2.368", "H 1.876 1.000 -2.537", "H 3.929 2.343 0.263", "H 0.078 3.813 0.692", "H -1.469 2.177 0.027", "H 0.466 -2.001 -0.629", "H -0.876 -1.961 1.846"], "saddle 4": ["O 3.722 0.097 -0.215", "Hf 1.899 0.022 0.591", "O 2.288 0.821 2.322", "O 1.322 -1.823 1.170", "O 0.334 1.486 0.239", "Hf -1.659 1.207 -0.331", "O -2.665 2.526 0.685", "O -1.927 1.537 -2.251", "O 1.236 -0.657 -1.425", "O -1.080 -2.775 0.577", "P -1.986 -1.930 -0.430", "O -1.150 -1.485 -1.627", "O -3.217 -2.725 -0.713", "O -2.325 -0.578 0.343", "H 4.475 0.506 0.234", "H 2.394 1.296 3.151", "H 1.512 -2.133 2.068", "H -3.010 3.397 0.442", "H -0.175 -2.385 0.778", "H 1.411 -0.079 -2.185", "H 0.275 -1.012 -1.526", "H 0.483 2.298 0.755", "H -2.156 2.388 -2.653"], "intermediate 4": ["O -0.749 1.904 -1.008", "Hf -0.203 1.779 0.930", "O 0.668 3.424 1.660", "O -1.920 2.028 1.807", "O 0.005 -0.274 1.554", "Hf -0.143 -2.003 0.333", "O 0.936 -3.535 0.950", "O -1.984 -2.499 0.798", "O 1.856 1.262 0.141", "O 1.360 -1.898 -3.394", "P 0.634 -1.215 -2.294", "O 1.400 -1.066 -0.929", "O 0.213 0.230 -2.784", "O -0.631 -1.962 -1.739", "H -1.650 2.166 -1.252", "H 1.591 3.652 1.476", "H -2.756 2.068 2.279", "H 0.588 -4.343 1.355", "H -2.901 -2.431 0.507", "H 1.834 0.383 -0.344", "H 2.291 1.905 -0.441", "H -0.266 -0.424 2.477", "H -0.173 0.849 -2.082"], "saddle 5": ["O -2.356 1.810 -0.246", "Hf -0.634 2.131 0.696", "O -0.239 4.036 0.961", "O -0.677 1.117 2.434", "O 0.760 1.122 -0.343", "Hf -0.230 -1.819 -0.178", "O -0.566 -3.746 0.034", "O -1.971 -0.929 -0.158", "O 0.293 -1.237 1.867", "O 0.091 -1.580 -2.274", "P 1.651 -1.412 -2.235", "O 1.867 -1.658 -0.704", "O 1.965 0.127 -2.532", "O 2.439 -2.242 -3.180", "H -2.948 2.446 -0.671", "H 0.536 4.583 0.766", "H -0.454 1.504 3.294", "H -1.435 -4.156 0.157", "H -2.311 -0.029 -0.337", "H 1.213 -1.320 2.166", "H -0.057 -0.338 2.187", "H 1.560 0.892 0.159", "H 1.503 0.698 -1.861"], "the products' complex": ["O -1.953 1.690 -0.470", "Hf -0.347 2.252 0.567", "O -0.515 4.111 1.159", "O -0.196 1.044 2.178", "O 1.224 1.902 -0.630", "Hf -0.452 -2.086 -0.148", "O -0.806 -4.020 0.002", "O -2.101 -1.034 -0.122", "O 0.040 -1.487 1.894", "O -0.011 -1.736 -2.200", "P 1.530 -1.451 -2.051", "O 1.632 -1.626 -0.498", "O 1.810 0.070 -2.403", "O 2.417 -2.298 -2.891", "H -2.747 2.223 -0.623", "H 0.094 4.862 1.122", "H -0.242 1.363 3.091", "H -1.677 -4.435 0.087", "H -2.169 -0.064 -0.284", "H 0.897 -1.769 2.254", "H -0.043 -0.478 2.067", "H 2.107 2.219 -0.382", "H 1.509 0.748 -1.719"], "intermediate 5": ["O -0.931 -1.168 2.878", "Hf -0.049 0.470 -2.445", "O -0.375 -1.524 -2.351", "O 1.908 0.869 -2.139", "O -0.911 0.994 -0.777", "Hf -0.796 0.226 1.051", "O -1.437 -1.681 0.073", "O -2.362 1.109 1.901", "O -0.814 1.330 -4.055", "O 2.850 1.139 0.303", "P 1.980 0.541 1.491", "O 1.204 -0.700 0.958", "O 2.871 0.347 2.667", "O 0.749 1.493 1.749", "H -1.413 -0.892 3.674", "H -0.701 -2.059 -3.089", "H 2.494 1.269 -2.797", "H -1.271 -2.517 0.538", "H -2.676 1.173 2.812", "H -1.552 1.953 -4.128", "H -1.083 -1.779 -0.865", "H 2.457 1.054 -0.624", "H -0.141 -1.649 3.176"]}, "run_times": ["search by a learned potential (OrbMol-v2) plus a model of solvation, 5 runs (14 to 23 atoms): 138 to 2,163 s each on 16 vCPUs (AMD EPYC, Intel Xeon).", "convergence of saddles, with the descents to their ends, by B3LYP-D4 in C-PCM water, in PySCF, 14 runs (23 atoms): 442 to 1,693 s each on 16 vCPUs (AMD EPYC, Intel Xeon).", "relaxation of the lowest candidates by B3LYP-D4 in C-PCM water, in PySCF, 14 runs (23 atoms): 123 to 1,025 s each on 16 vCPUs (AMD EPYC, Intel Xeon).", "vibrations by B3LYP-D4 in C-PCM water, in PySCF, 17 runs (23 atoms): 474 to 1,074 s each on 32 vCPUs (AMD EPYC, Intel Xeon).", "def2-TZVPD single points in PySCF, in four functionals in SMD water, and in ωB97M-V also in C-PCM and a vacuum, 22 runs (23 atoms): 663 to 1,658 s each on 8 vCPUs (AMD EPYC, Intel Xeon).", "relaxation of the lowest candidates by B3LYP-D4 in C-PCM water, in PySCF, 2 runs (14 to 15 atoms): 258 to 427 s each on 8 vCPUs (AMD EPYC, Intel Xeon).", "vibrations by B3LYP-D4 in C-PCM water, in PySCF, 2 runs (14 to 15 atoms): 200 to 311 s each on 16 vCPUs (AMD EPYC).", "search by a learned potential (OrbMol-v2) plus a model of solvation, 2 runs (8 to 9 atoms): 161 to 290 s each on 4 vCPUs (AMD EPYC).", "relaxation of the lowest candidates by B3LYP-D4 in C-PCM water, in PySCF, 2 runs (8 to 9 atoms): 66 to 189 s each on 4 vCPUs (AMD EPYC).", "vibrations by B3LYP-D4 in C-PCM water, in PySCF, 2 runs (8 to 9 atoms): 79 to 174 s each on 4 vCPUs (AMD EPYC).", "def2-TZVPD single points in PySCF, in four functionals in SMD water, and in ωB97M-V also in C-PCM and a vacuum, 4 runs (8 to 15 atoms): 140 to 422 s each on 4 vCPUs (AMD EPYC)."]}